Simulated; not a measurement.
{"formula": "Cs3Pb2CuF9", "space_group": "C2/m", "property": "orbital make-up of the electronic states", "method": {"name": "r²SCAN+U (U = 3 eV on Cu), with Löwdin's projections of the states", "program": "our DFT code", "known_error": "In our tests on eleven compounds of Cr to Ni, VASP's U, which acts on other orbitals than our DFT code's, gave the d states 1 to 9 points more of the valence edge, in one made the lowest empty state another band's, and moved the d states' centre up by up to 0.4 eV and the anion's p down by up to 0.6 in the five where those were compared, while another choice of orbitals often changes a share by 10 to 60% of itself."}, "notes": ["Our DFT code projects the states on free atoms' orbitals, made orthogonal by Löwdin's method, and our own script averages over energy, so counts and shares are approximate.", "A shell's centre is the mean energy of the middle 80% of its filled states, over all its element's atoms, and its marks are the means around their 10% and 90% points. Its count includes its share of the bonds, so a formally empty shell has one too.", "What a shell has below the lowest energy that is counted, as in the 2s bands of N, O and F, is left out, so its count can be short.", "Energies are from the valence-band top, and states are counted down to −12 eV, or −17 for Cs 5p and Pb 6s. A shell may have gaps between its marks, so its centre is a mean and needn't be a level. Weight in a distant band can pull a mark far out, and the centre too.", "The U lowers the filled states of the shell that it acts on and raises the empty ones, so these figures depend on its size.", "The shares of the highest filled and the lowest empty state are means over any states that are degenerate with them. Those within 0.3 eV can differ, since a flatter band nearby can outweigh that state.", "The rest of the states lies in shells that aren't named, such as most elements' outer s, or in no orbital, as between the atoms. Most metals' empty p shells aren't projected on, so their neighbours' counts and shares take in part of that weight.", "The empty d shell of Cs isn't projected on, so the other atoms' shares take in part of that weight.", "These states are calculated without spin–orbit coupling, which would split Cs 5p and Pb 6p.", "The remaining notes are on the crystal's structure and ground state.", "In our tests on five chlorides and bromides, the gap in r²SCAN with a U was up to 1.5 eV too narrow. We have tested no fluoride, whose gap may be several eV too narrow.", "r²SCAN+U can choose the wrong magnetic order, or give one to a crystal that really has none.", "Where Cu is beyond divalent, the gap and the moments can be false: r²SCAN with a U gave both to LaCuO₃, whose films are paramagnetic metals (Wang et al., arXiv:2504.07369, 2025).", "With a U, an order of the d orbitals can distort a crystal far more than it really does."], "caution": "The crystal's structure or ground state is in some doubt; see the notes after the results.", "values": {"filled_shells": {"Cs 5p": {"electrons_per_atom": 5.9, "centre_eV": -6.73, "lower_mark_eV": -7.0, "upper_mark_eV": -5.9}, "Pb 6s": {"electrons_per_atom": 1.8, "centre_eV": -5.06, "lower_mark_eV": -7.7, "upper_mark_eV": -0.4}, "Pb 6p": {"electrons_per_atom": 0.7, "centre_eV": -4.14, "lower_mark_eV": -6.7, "upper_mark_eV": -1.8}, "Cu 3d": {"electrons_per_atom": 9.1, "centre_eV": -3.15, "lower_mark_eV": -5.3, "upper_mark_eV": -1.4}, "F 2p": {"electrons_per_atom": 5.7, "centre_eV": -3.0, "lower_mark_eV": -4.9, "upper_mark_eV": -1.9}}, "shares_within_0.3_eV_of_the_valence_band_top_percent": {"F 2p": 56, "Pb 6s": 26, "Cu 3d": 13, "Pb 6p": 2, "the rest": 2}, "shares_within_0.3_eV_of_the_conduction_band_bottom_percent": {"Cu 3d": 75, "F 2p": 17, "Pb 6p": 4, "Pb 6s": 1, "the rest": 3}, "shares_of_the_highest_filled_state_percent": {"F 2p": 56, "Pb 6s": 26, "Cu 3d": 15, "Pb 6p": 2, "the rest": 2}, "shares_of_the_lowest_empty_state_percent": {"Cu 3d": 75, "F 2p": 16, "Pb 6p": 5, "Pb 6s": 1, "the rest": 3}}, "structure": {"cell": {"a": 11.435, "b": 6.433, "c": 8.019, "beta": 93.18}, "sites": [["Cs", "2a", 0, 0, 0], ["Cs", "4i", 0.3309, 0, 0.6608], ["Pb", "4i", 0.3371, 0, 0.1854], ["Cu", "2c", 0, 0, 0.5], ["F", "2b", 0, 0.5, 0], ["F", "4e", 0.25, 0.25, 0], ["F", "4i", 0.1631, 0, 0.3284], ["F", "8j", 0.0752, 0.2118, 0.6388]], "relaxed_in": "r²SCAN+U (U = 3 eV on Cu)", "starting_structure": "a calculated one from the Alexandria database"}, "ground_state": {"method": "r²SCAN+U", "program": "our DFT code", "energy_above_hull_meV_per_atom": 14, "magnetic_order": "antiferromagnetic"}, "notes_on_the_results": {"notes": ["The highest energy at which Cs 5p holds most of the states is −6.32 eV, with no empty range between that and the next filled states.", "The remaining notes are on the crystal's structure and ground state.", "The crystal's relaxation began in space group P-3m1 with 15 atoms in the primitive cell, and didn't keep that symmetry.", "The electrons with a U may settle in several states, and this is the lowest that a search found in this cell."]}, "run_times": {"this_property": ["Our DFT code, r²SCAN+U single point with density of states (30 atoms, 36 k-points, 324-point k-mesh for the density of states, spin-polarised): 7.3 min on 16 vCPUs (Intel Xeon)."]}}